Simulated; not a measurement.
{"formula": "MgHgS2", "space_group": "P3m1", "property": "point defect", "of": {"defect": "Al on Mg's site"}, "method": {"name": "r²SCAN supercell at one k-point, searched from several starting structures in PBEsol, corrected for its size, and set against HSE06's band edges", "program": "VASP 6.6.1, with our DFT code for the band edges and the permittivity, and pydefect 0.10.1 for the correction"}, "notes": ["Charges from +1 to −1 were calculated, in a supercell of 48 atoms whose images lie 10.6 Å apart. There, at one mean-value k-point, away from Γ, VASP relaxed eleven defect structures with PBEsol, and then, with r²SCAN, the best at each charge that the defect held. A relaxation stops, often at its first step in the second functional, once it is predicted to gain under 4 meV more in the first or 8 meV in the second, and that gain is counted. One that runs out of steps may have up to 50 meV left. The size correction (after Kumagai and Oba) uses a static permittivity of 10.0 to 12.1 by axis.", "Only the nearest neighbours are listed, so longer bonds may be left out."], "caution": "Some of these results are doubtful; see the notes after them.", "structure": {"cell": {"a": 4.108, "c": 6.66}, "sites": [["Mg", "1a", 0, 0, 0], ["Hg", "1b", "1/3", "2/3", 0.4892], ["S", "1a", 0, 0, 0.6309], ["S", "1b", "1/3", "2/3", 0.105]], "relaxed_in": "r²SCAN", "starting_structure": "a calculated one from the Open Quantum Materials Database"}, "values": {"host_band_gap_eV": 1.73, "stable_charges": [1, 0], "transition_levels": [{"charges": "+1/0", "above_valence_band_eV": 1.71, "below_conduction_band_eV": 0.02, "kind": "shallow donor"}], "formation_energy_with_fermi_level_at_valence_band_top_eV": {"+1": -1.01, "0": 0.7}, "formation_energy_with_fermi_level_in_mid_gap_eV": -0.15, "growth_for_these_energies": {"favours_the_defect": "most", "chemical_potentials_from_elements_at_0_K_eV": {"Al": -2.51, "Mg": -2.87}, "in_equilibrium_with": ["the phases into which the crystal would decompose, in its place", "elemental Hg", "solid HgS from the Materials Project", "solid MgS from the Materials Project", "solid MgAl₂S₄ from the Materials Project"]}}, "ground_state": {"method": "r²SCAN", "program": "our DFT code", "energy_above_hull_meV_per_atom": 40, "magnetic_order": "none"}, "notes_on_the_results": {"notes": ["Aligned by the mean electrostatic potential, HSE06's valence-band top lies 0.37 eV below r²SCAN's, and its conduction-band bottom 0.20 eV above r²SCAN's, whose gap is 1.16 eV with the supercell's settings. These values leave out spin–orbit coupling, which narrows the ground state's gap by 0.03 eV. Unless it is said below, a deep level stays put while those edges move, so its depth changes by that edge's shift.", "The level (+1/0) is shallow: no deeper state of its electron was found by a search that began in PBEsol, and a hydrogen-like model with a calculated band mass of 0.16 free-electron masses binds it by roughly 0.017 eV.", "At a charge of +1, it has 4 S at 2.28 to 2.31 Å, where Mg had 4 S at 2.47 Å.", "These energies put the crystal 40 meV per atom above its competing phases of other formulas, so it is taken as level with them, which narrows the chemical potentials' range or fixes them.", "At a charge of −1 the extra electrons spread widely from each of the search's usual starting structures that settled in PBEsol, whose conduction band lies too low. So four distorted starting structures were relaxed again at a k-point where that band lies 0.64 eV higher. The lowest structure that kept those electrons localised was relaxed in r²SCAN at the usual k-point, and kept them there too.", "With the Fermi level at the valence-band top, the formation energy is 3.37 eV at a charge of −1. By these runs that charge is never stable, and in a larger cell the defect may not keep it.", "With the Fermi level less than 1.01 eV above the valence-band top its energy is below zero, so it would form until it had pushed the Fermi level back.", "The remaining notes are on the crystal's structure and ground state.", "Another structure of this formula, one from Alexandria in space group Pna2_1, lies 5 meV per atom below the crystal.", "Without spin–orbit coupling, a narrow gap in r²SCAN of a compound of Sb, Te, Hg or Tl can be too wide as well as too narrow."], "on_the_method": {"known_error": "Twenty donors' levels were 0.15 eV from measured ones on average, but the seven deeper than 0.1 eV were 0.4 off and the worst 1.4; formation energies were 0.5 eV off for Schottky and Frenkel pairs, nearly all in halides, and a like calculation of neutral oxygen vacancies was 0.8 eV off."}}, "run_times": {"this_property": ["Our DFT code, r²SCAN single point (4 atoms, 144 k-points): 5 s on 4 vCPUs (Intel Xeon).", "Our DFT code, HSE06 single point (4 atoms, 196 k-points): 22 s on 16 vCPUs (Intel Xeon).", "Our DFT code, r²SCAN single point with band energies (4 atoms, 240 k-points, bands at 4 k-points): 5 s on 4 vCPUs (Intel Xeon).", "Our DFT code, r²SCAN DFPT Γ-point phonons, permittivity and Born charges with their ground state (4 atoms, 288 k-points, 1,125-point k-mesh for the density and further k-points of its own for the field's response): 25 s on 16 vCPUs (AMD EPYC).", "pydefect, finite-size charge corrections, 11 runs: 2 to 3 s each on 4 vCPUs, summing to 25 s.", "Its runs, timed or not, include those on the perfect crystal, and any on an element, but not those behind its hull of competing phases."]}}